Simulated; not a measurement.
{"step": "CpH* → (Cp)* + H*", "abbreviations": {"CpH": "cyclopentadiene, C5H6", "Cp": "cyclopentadienyl, C5H5"}, "face": "tetragonal MoSi₂(110)", "about": "Part of a network of reactions for the thermal atomic layer deposition of MoSi2 on itself. The slab was cut from the crystal at rev-vdW-DF2's lattice (a = 3.215, c = 7.867 Å), and is 6.8 Å thick, with its lowest 50% of atoms held and Mo and Si outermost. In rev-vdW-DF2 its surface energy is 8% above that of the lowest face that was tried, (112), at chemical potentials midway between those of the film's equilibria with its two neighbouring solids. In rev-vdW-DF2's tests of this slab with Cl, CO and an adatom, a finer k-mesh than the energies' moved an energy of adsorption by up to 0.005 eV (0.2%), a wider cell (where the site was the same) by 0.007 eV (0.3%), and more held layers by 0.04 eV (2.1%), where the percentages are of those energies' mean size. The film is taken to be this form of the crystal, though it may grow in another, or be amorphous.", "method": "Plane-wave PAW DFT in our DFT code. rev-vdW-DF2 made the structures and vibrations, from starts that learned potentials proposed, and r²SCAN+rVV10, optB88-vdW and RPBE are single points on those structures. optB88-vdW is close kin to rev-vdW-DF2, so their agreement shows little, and RPBE has no dispersion, so it binds large fragments too weakly. A star marks what is adsorbed. Each fragment is alone in its cell on a clean face, where a film that grows is crowded and rough. Energies are electronic, with no zero-point energy unless they say so. The slab is Mo28Si56, with its lowest 42 atoms held, in a cell of 1.25 nm² by 25 Å, with a dipole correction. Its k-mesh is 2×2 shifted for structures and 3×3 for energies, which are extrapolated from a Gaussian smearing of 0.2 eV. Each energy had a search for lower electronic states. rev-vdW-DF2's also tested for a magnet, and the other methods have spin only where it found one. Wavenumbers are with the slab held still, so by the reduced mass the stretch of a bond to one of its atoms is too low, by up to about half where that atom is much the lighter. Reactants and products are each at their lowest found, and apart, from runs that aren't among those timed here. Free molecules and solids were relaxed in rev-vdW-DF2 too, in cells and meshes of their own, and each method has one cutoff for them and the slab. Atoms count as bonded within 1.22 times the sum of their covalent radii plus 0.1 Å, and hollows of different stacking aren't told apart.", "search": "The learned potential PET-MAD began 18 scans and 40 guesses with the bonds half made, and refined the lowest, which it also tried at 24 other places. Another learned potential climbed from 32 copies of the lowest tops. DFT tried 4 of the lowest paths, and a lower one may exist. Moves between sites and conformers are taken to be faster than the step. One calculator jumped between all these structures, which is the likely cause of any warning on its trajectory's energy.", "known_errors": ["Against 15 barriers of small molecules on Ru, Rh, Ir and NiAl, derived from measurements (three are those of functionals that match molecular beams, one of them RPBE), the mean absolute error was 0.41 eV (46% of the mean size) in rev-vdW-DF2, 0.50 (55%) in r²SCAN+rVV10, 0.35 (39%) in optB88-vdW and 0.16 (18%) in RPBE. On average rev-vdW-DF2 put the 7 from the gas 0.56 eV (77%) too low, the 5 splittings on the surface 0.29 eV (31%) too low and the 3 recombinations 0.28 eV (22%) too high. In rev-vdW-DF2, 29 differences between them of over 0.2 eV (0.87 on average) were 58% off, and 86% had the right sign. So rev-vdW-DF2 missed our pass mark (0.2 eV and 25%, with differences under 50% off and 85% right in sign). RPBE met it. Trends between faces are barely tested. No measured case had a halogen, a precursor or a large ligand, or was on Mo or a silicide.", "A random 162 steps were searched again on PET-MAD alone, about three times as hard and from another seed. In rev-vdW-DF2 its top was over 0.1 eV lower (about 14% of a typical barrier) in 24, and that much higher in 11. Only 10 of the lower ones were converged saddles that lead to the products, and those were at most 0.5 eV lower.", "As a test of the program alone, VASP made r²SCAN+rVV10 single points on the same structures for 1099 steps of smaller fragments without spin. Its barriers differed from our DFT code's by a mean 0.004 eV (0.6% of their mean size), and by at most 0.03."], "outcome": "The top is a saddle that was converged on DFT's forces, with a negative curvature along its mode. DFT relaxations from its two sides gave the structures before and after it. Those could stop at 0.05 eV/Å, so either may be a shelf and no true minimum.", "top_above_the_reactants_eV": {"rev-vdW-DF2": 1.11, "r²SCAN+rVV10": 1.24, "optB88-vdW": 1.09, "RPBE": 1.01, "range": "0.23 eV, 21% of their mean size (0.15 eV without RPBE)"}, "top_above_the_free_molecule_eV": {"rev-vdW-DF2": -0.68, "r²SCAN+rVV10": -0.68, "optB88-vdW": -0.6, "RPBE": 0.57, "range": "1.25 eV, 198% of their mean size (0.08 eV without RPBE)", "signs": "differ, but only by RPBE's"}, "reaction_energy_eV": {"rev-vdW-DF2": 0.39, "r²SCAN+rVV10": 0.48, "optB88-vdW": 0.4, "RPBE": 0.49, "range": "0.10 eV, 23% of their mean size (0.09 eV without RPBE)", "signs": "agree"}, "rates": {"about": "By transition-state theory, at kT/h over the highest in free energy of the top and the two sides, with no tunnelling, diffusion or count of equivalent paths. Where two fragments meet, a constant is per site, and is to be multiplied by both coverages. The adsorbate's atoms vibrate harmonically on a rigid slab, with imaginary modes and those under 50 cm⁻¹ raised to that, which understates the entropy of what is loosely bound.", "°C": [200, 300, 400], "forward": {"rev-vdW-DF2_zero_point_change_to_the_top_eV": -0.14, "rev-vdW-DF2_prefactor_over_the_top_at_300_°C_per_s": "3.4e+13", "log10_rate_constant_per_s": {"rev-vdW-DF2": [3.1, 5.0, 6.4], "r²SCAN+rVV10": [1.7, 3.8, 5.4], "optB88-vdW": [3.3, 5.2, 6.5], "RPBE": [4.2, 5.9, 7.1], "range": [2.5, 2.1, 1.7], "range_without_RPBE": [1.6, 1.4, 1.1]}}, "backward": {"rev-vdW-DF2_zero_point_change_to_the_top_eV": 0.01, "rev-vdW-DF2_prefactor_over_the_top_at_300_°C_per_s": "1.6e+13", "log10_rate_constant_per_s": {"rev-vdW-DF2": [5.4, 6.7, 7.7], "r²SCAN+rVV10": [4.9, 6.3, 7.4], "optB88-vdW": [5.7, 7.0, 8.0], "RPBE": [7.5, 8.5, 9.2], "range": [2.6, 2.2, 1.8], "range_without_RPBE": [0.8, 0.7, 0.6]}}, "from_the_gas": {"about": "Of an ideal gas that is trapped at every collision, and then either leaves or takes this step, on 15 sites a nm².", "collisions_per_site_and_s_at_10_Pa": [9900.0, 9000.0, 8300.0], "log10_chance_per_collision": {"rev-vdW-DF2": [0.0, 0.0, -0.1], "r²SCAN+rVV10": [0.0, 0.0, -0.1], "optB88-vdW": [0.0, 0.0, -0.2], "RPBE": [-10.3, -9.3, -8.5], "range": [10.3, 9.3, 8.4], "range_without_RPBE": [0.0, 0.0, 0.1]}}}, "in_rev-vdW-DF2": {"apart": {"CpH*": "C to 1 Si (×2); C to 1 Mo (×2)", "(Cp)*": "C to 1 Mo (×3); C to 1 Si (×2)", "H*": "H to 1 Mo"}, "along_the_path": {"before": {"eV_against_the_top_on_the_structures_mesh": -0.17, "parting_C7–H8_Å": 1.2, "bonded": "C to 1 Si; C to 1 Mo (×2); H to 1 Mo"}, "top": {"eV_against_the_top_on_the_structures_mesh": 0.0, "parting_C7–H8_Å": 1.63, "bonded": "C to 1 Si; C to 1 Mo (×2); H to 1 Mo and 1 Si"}, "after": {"eV_against_the_top_on_the_structures_mesh": -0.03, "parting_C7–H8_Å": 1.99, "bonded": "C to 1 Si; C to 1 Mo (×2); H to 1 Mo and 1 Si"}}, "at_the_top": {"bonds_to_the_slab_Å": {"C3–Si(s)": [2.03], "C5–Mo(s)": [2.41], "C7–Mo(s)": [2.5], "H8–Mo(s)": [1.79], "H8–Si(s)": [1.87]}, "own_bonds_Å": {"C1–C3": 1.46, "C3–C5": 1.51, "C5–C7": 1.44, "C1–C10": 1.36, "C7–C10": 1.47}, "bader_charge_e": -0.92, "bader_charges_e": {"C1": -0.04, "C3": -0.46, "C5": -0.19, "C7": -0.1, "C10": -0.06}, "work_function_eV": {"clean": 4.45, "with_it": 4.1}, "d_band_centre_of_the_bonded_atoms_when_clean_eV": -0.11, "largest_move_of_a_slab_atom_Å": 0.35, "wavenumbers_cm-1": "563i 89 114 176 187 306 353 534 593 653 737 761 797 850 872 889 913 967 1006 1033 1071 1087 1218 1245 1303 1344 1500 1604 3001 3040 3053 3086 3114", "structure_Å": "C1 0.00 0.00 2.86; H2 1.04 0.22 3.09; C3 -0.93 0.97 2.28; H4 -0.96 1.98 2.72; C5 -2.23 0.23 2.15; H6 -3.19 0.69 2.42; C7 -1.98 -1.15 2.49; H8 -1.96 -2.19 1.25; H9 -2.76 -1.78 2.93; C10 -0.58 -1.23 2.93; H11 -0.09 -2.16 3.24; Si(s) -0.51 1.20 0.31; Mo(s) -2.33 -0.92 0.03; Si(s) -1.47 -3.43 -0.06"}}, "notes": ["No barrier was sought between the gas and its adsorbed state."], "run_times": ["a search for a fragment's poses with the learned potential PET-MAD (95 atoms): 428 s on 16 vCPUs (AMD EPYC).", "a search for a step's saddles with the learned potential PET-MAD (95 atoms): 1,040 s on 16 vCPUs (AMD EPYC).", "rev-vdW-DF2 search for a saddle and its ends in our DFT code, with the learned potential PET-MAD choosing the steps, 2 runs (95 atoms): 489 to 986 s each on 16 vCPUs (AMD EPYC).", "rev-vdW-DF2 relaxation of a slab in our DFT code (84 atoms): 23 s on 16 vCPUs (AMD EPYC).", "rev-vdW-DF2 single point on a slab in our DFT code, with a search for lower electronic states, 3 runs (84 to 95 atoms): 23 to 481 s each on 16 vCPUs (AMD EPYC, Intel Xeon).", "r²SCAN+rVV10 single point on a slab in our DFT code, with a search for lower electronic states, 2 runs (84 to 95 atoms): 89 to 178 s each on 16 vCPUs (AMD EPYC).", "optB88-vdW single point on a slab in our DFT code, with a search for lower electronic states, 2 runs (84 to 95 atoms): 34 to 49 s each on 16 vCPUs (AMD EPYC).", "RPBE single point on a slab in our DFT code, with a search for lower electronic states, 2 runs (84 to 95 atoms): 37 s each on 16 vCPUs (AMD EPYC).", "searches for saddles and their ends with a learned potential, and not DFT (95 atoms): 18 s on one shared H100.", "rev-vdW-DF2 force constants of an adsorbate by finite differences in our DFT code, 2 runs (95 atoms): 350 to 647 s each on 16 vCPUs (AMD EPYC)."]}